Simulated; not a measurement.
{"formula": "Mn2TiSe3", "space_group": "Pm", "property": "altermagnetism and spin splitting", "method": {"name": "r²SCAN+rVV10", "program": "dft", "known_error": "Its classing of a given order agreed with a second analysis for all 137 antiferromagnets in our tests, so it is as sure as the calculated order and structure."}, "notes": ["These values belong to the calculated collinear order, which may well not be the real one, and another order would have others.", "The remaining notes are on the crystal's structure and ground state.", "Without a U, r²SCAN+rVV10 can turn an insulating sulfide or selenide with moments into a metal, as r²SCAN did GaV₄S₈ in our tests, though most such metals had no gap in HSE06 either.", "r²SCAN+rVV10 can give a metal moments that are too large, or that the real one lacks, and can choose the wrong order.", "r²SCAN's large moments on Mn made several metals' volumes over 5% too large in our tests."], "caution": "The crystal's structure or ground state is in some doubt; see the notes after the results.", "values": {"is_altermagnet": false, "largest_spin_moment_within_a_sphere_μB": 4.25}, "structure": {"cell": {"a": 6.855, "b": 3.703, "c": 9.629, "beta": 84.94}, "sites": [["Mn", "1a", 0, 0, 0], ["Mn", "1a", 0.3955, 0, 0.3792], ["Mn", "1b", 0.2217, 0.5, 0.8152], ["Mn", "1b", 0.8168, 0.5, 0.4263], ["Ti", "1a", 0.9466, 0, 0.6951], ["Ti", "1b", 0.2607, 0.5, 0.1143], ["Se", "1a", 0.0503, 0, 0.2546], ["Se", "1a", 0.3878, 0, 0.9377], ["Se", "1a", 0.6398, 0, 0.5754], ["Se", "1b", 0.5728, 0.5, 0.2367], ["Se", "1b", 0.8345, 0.5, 0.875], ["Se", "1b", 1.1621, 0.5, 0.5623]], "relaxed_in": "r²SCAN+rVV10", "starting_structure": "a calculated one from the Alexandria database"}, "ground_state": {"method": "r²SCAN+rVV10", "program": "dft", "energy_above_hull_meV_per_atom": 154, "magnetic_order": "antiferromagnetic"}, "notes_on_the_results": {"notes": ["In the calculated order, spins are opposed in all of the Mn1–Ti2 pairs at 2.86 Å and in none of the Mn1–Mn3 pairs at 2.90 Å. An element's sites are numbered as they come in the structure. The real crystal's pattern can be another.", "It isn't an altermagnet, since a translation takes one spin's atoms to the other's, which makes the two spins' bands the same at every k-point. None of the orders that were searched is one.", "The remaining notes are on the crystal's structure and ground state.", "The crystal's relaxation moved far from the starting structure.", "The crystal's strongest bonds, judged by their lengths, formed layers before its relaxation, and now form a three-dimensional network."]}}